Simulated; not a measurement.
{"material": "amorphous Mg₀.₆Hf₀.₄O₁.₄ on GaN", "family": "amorphous insulators on GaN and silicon carbide", "design": {"channel": "GaN", "host": "Mg", "guest": "Hf", "share": 0.4, "nitrogen": 0}, "what": "one cell of amorphous Mg₀.₆Hf₀.₄O₁.₄", "formula": "Hf19Mg28O66", "method": "Quenched from the melt with the learned potential PET-MAD, which also gave the vibrations, and relaxed with its cell in r²SCAN (our DFT code). The gap with vibrations is from one snapshot, so its difference from the gap at rest is noisy. A gap is at Γ. It passes over one filled level for every 20 anions, and up to as many empty ones that are spread over fewer than ten atoms. The optical permittivity is from r²SCAN in VASP.", "check_against_measurements": {"summary": "Barriers for holes were compared with 18 photoemission values from three groups, mostly of simple oxides on GaN. A change of insulator within one group's values was 0.63 eV off, against 1.03 eV for predicting no change, but among the metal oxides alone it was hardly better than predicting no change. Barriers for electrons failed the same check (1.6 eV off, no better than no change), and oxynitrides, the interface's own dipole and the other properties are unchecked.", "properties": {"barrier for holes": {"bar": "missed, with an error in a change of 0.63 eV, where 0.5 was allowed and predicting no change gives 1.03", "least_change_taken_as_resolved": "0.65 eV"}}, "failed": {"barrier for electrons": "an error in a change of 1.63 eV, against a bar of 0.50 and 1.60 for predicting no change"}}, "known_limit": "Against 12 measured cases on GaN and SiC, ten of this method's conduction edges were within about 0.8 eV, as often high as low. MgO's was about 3 eV too low, and that of an oxide of Al and Ti 1.5 eV too high. So a change in the barrier for electrons between insulators was no better than predicting none.", "caveats": ["By our own rule, a cell is partly crystallised if its cations' strongest Bragg peak is over half a perfect crystal's. Glassy ones have 0.15 to 0.4 of it, and some lie between.", "The hybrid's gaps of these glasses can miss those of real films by about 2 eV either way. Silica's is 9.9 eV against a measured 8.9 (Afanas'ev and Stesmans, 2000), and MgO's barriers on GaN are 2.3 eV for holes and 0.1 for electrons, against a measured 1.2 and 2.8 (Supardan and colleagues, 2019)."], "quench_ps": 14.4, "partly_crystallised": false, "density_g_cm3": 6.096, "optical_permittivity_zz": 3.383, "gap_ev": {"r2scan": 4.32, "hse06": 5.305, "dielectric_dependent_pbe0": 6.466, "dielectric_dependent_pbe0_with_vibrations": 6.249}, "cations": {"Hf": {"anions_around": 6.053, "median_bond_angstrom": 2.09}, "Mg": {"anions_around": 4.714, "median_bond_angstrom": 2.01}}, "largest_force_left_ev_angstrom": 0.024, "structure_from_learned_potential": {"lattice_angstrom": [[11.154, 0.0, 0.0], [0.0, 11.154, 0.0], [0.0, 0.0, 11.154]], "sites_fractional": [["Mg", 0.3204, 0.4437, 0.9295], ["Hf", 0.6426, 0.7572, 0.7044], ["Hf", 0.3243, 0.1481, 0.2276], ["Hf", 0.8263, 0.4174, 0.0924], ["Mg", 0.1101, 0.0529, 0.7683], ["O", 0.6573, 0.6589, 0.3143], ["O", 0.4172, 0.5799, 0.894], ["O", 0.3239, 0.5333, 0.5613], ["Mg", 0.2137, 0.6308, 0.1599], ["Mg", 0.1915, 0.307, 0.7538], ["O", 0.5957, 0.495, 0.5355], ["O", 0.6241, 0.0507, 0.0728], ["Hf", 0.7792, 0.7811, 0.3757], ["O", 0.4411, 0.2536, 0.5863], ["O", 0.0146, 0.652, 0.8883], ["O", 0.0094, 0.7126, 0.6207], ["O", 0.6823, 0.9249, 0.7533], ["O", 0.8148, 0.0888, 0.8664], ["O", 0.8364, 0.406, 0.5515], ["Hf", 0.1462, 0.7806, 0.8939], ["O", 0.4536, 0.8872, 0.8671], ["Mg", 0.5849, 0.2264, 0.3074], ["Hf", 0.4166, 0.4421, 0.2116], ["Hf", 0.5875, 0.4978, 0.9487], ["O", 0.1757, 0.2807, 0.5777], ["O", 0.9561, 0.2784, 0.144], ["Mg", 0.0592, 0.8613, 0.5467], ["O", 0.4913, 0.0747, 0.3195], ["O", 0.0425, 0.4704, 0.6697], ["Hf", 0.4826, 0.2841, 0.7687], ["O", 0.4049, 0.9719, 0.5752], ["Mg", 0.6052, 0.9867, 0.9061], ["Mg", 0.6962, 0.732, 0.0378], ["O", 0.2805, 0.1489, 0.7646], ["O", 0.6824, 0.3447, 0.0307], ["O", 0.4594, 0.2584, 0.1751], ["O", 0.022, 0.2477, 0.4117], ["Mg", 0.2941, 0.7467, 0.3701], ["O", 0.5218, 0.5624, 0.1071], ["Mg", 0.552, 0.2129, 0.0273], ["O", 0.8513, 0.6254, 0.4351], ["Mg", 0.6944, 0.4179, 0.6556], ["O", 0.468, 0.7241, 0.6725], ["Mg", 0.8911, 0.2811, 0.3079], ["Mg", 0.9815, 0.5868, 0.3111], ["O", 0.0953, 0.521, 0.4344], ["O", 0.6661, 0.2531, 0.7146], ["O", 0.0053, 0.8941, 0.8077], ["O", 0.5093, 0.132, 0.8675], ["Mg", 0.5069, 0.6978, 0.2403], ["Mg", 0.4149, 0.5538, 0.7156], ["O", 0.357, 0.6113, 0.2731], ["O", 0.8749, 0.1357, 0.5804], ["O", 0.5726, 0.4039, 0.3203], ["O", 0.3585, 0.0354, 0.0931], ["O", 0.9328, 0.3879, 0.9486], ["Hf", 0.0233, 0.8722, 0.2287], ["Mg", 0.0997, 0.0854, 0.4171], ["O", 0.0242, 0.226, 0.7478], ["O", 0.2328, 0.6888, 0.7542], ["O", 0.0327, 0.5398, 0.1394], ["O", 0.6938, 0.9336, 0.3189], ["O", 0.1204, 0.0205, 0.2547], ["O", 0.268, 0.7336, 0.0202], ["O", 0.823, 0.8096, 0.9544], ["Mg", 0.9343, 0.2204, 0.8936], ["Mg", 0.1769, 0.3592, 0.4187], ["O", 0.6106, 0.6886, 0.8873], ["Hf", 0.1039, 0.3811, 0.0758], ["Mg", 0.3525, 0.0396, 0.9007], ["Hf", 0.3027, 0.1373, 0.5774], ["O", 0.3325, 0.3686, 0.3502], ["O", 0.469, 0.3532, 0.9527], ["O", 0.6545, 0.0584, 0.5348], ["O", 0.2273, 0.7752, 0.5318], ["O", 0.1371, 0.0186, 0.5829], ["O", 0.9355, 0.9096, 0.408], ["Hf", 0.7034, 0.5066, 0.3959], ["Mg", 0.7483, 0.0467, 0.1894], ["Hf", 0.7374, 0.0963, 0.6904], ["Mg", 0.023, 0.4877, 0.8397], ["O", 0.7826, 0.6465, 0.7026], ["O", 0.2672, 0.4668, 0.1022], ["O", 0.7563, 0.1749, 0.3095], ["Mg", 0.9114, 0.7446, 0.776], ["O", 0.7728, 0.5749, 0.0337], ["O", 0.8837, 0.7445, 0.2218], ["O", 0.136, 0.743, 0.2804], ["O", 0.2666, 0.1366, 0.401], ["O", 0.5469, 0.803, 0.1015], ["O", 0.5749, 0.4547, 0.7723], ["Hf", 0.5397, 0.9474, 0.4448], ["Hf", 0.9818, 0.2923, 0.5877], ["Hf", 0.4434, 0.7411, 0.9652], ["Mg", 0.5028, 0.9595, 0.1723], ["O", 0.2351, 0.9207, 0.8128], ["O", 0.833, 0.4419, 0.2758], ["O", 0.0486, 0.0955, 0.9525], ["O", 0.1554, 0.3923, 0.9069], ["O", 0.3408, 0.3956, 0.7592], ["O", 0.444, 0.8369, 0.3357], ["Hf", 0.9166, 0.9619, 0.9547], ["Hf", 0.328, 0.8351, 0.6761], ["O", 0.0468, 0.8345, 0.0479], ["O", 0.9064, 0.0047, 0.136], ["Hf", 0.1624, 0.5975, 0.5862], ["Mg", 0.0521, 0.123, 0.1276], ["Mg", 0.8011, 0.0547, 0.4343], ["Mg", 0.4382, 0.4146, 0.4903], ["Mg", 0.9036, 0.5724, 0.5903], ["Mg", 0.9318, 0.6797, 0.0471], ["O", 0.6627, 0.8099, 0.5231], ["O", 0.1892, 0.2394, 0.1491]]}, "structure_after_r2scan": {"lattice_angstrom": [[11.279, 0.126, 0.009], [0.126, 11.083, 0.034], [0.009, 0.034, 11.175]], "sites_fractional": [["Mg", 0.3191, 0.4463, 0.9298], ["Hf", 0.6382, 0.7602, 0.7081], ["Hf", 0.3304, 0.1531, 0.2303], ["Hf", 0.8236, 0.4149, 0.0891], ["Mg", 0.1108, 0.0531, 0.7707], ["O", 0.6583, 0.6638, 0.3114], ["O", 0.4152, 0.5815, 0.8899], ["O", 0.3204, 0.5361, 0.5617], ["Mg", 0.2139, 0.6322, 0.1628], ["Mg", 0.1903, 0.31, 0.7528], ["O", 0.593, 0.468, 0.5156], ["O", 0.6253, 0.0535, 0.0754], ["Hf", 0.7807, 0.7812, 0.3795], ["O", 0.4372, 0.2486, 0.59], ["O", 0.0146, 0.6532, 0.8894], ["O", 0.0061, 0.7121, 0.6184], ["O", 0.6813, 0.9259, 0.7583], ["O", 0.821, 0.092, 0.8653], ["O", 0.8394, 0.4028, 0.5658], ["Hf", 0.1455, 0.779, 0.894], ["O", 0.4536, 0.885, 0.8714], ["Mg", 0.5886, 0.2307, 0.2995], ["Hf", 0.4217, 0.448, 0.2087], ["Hf", 0.5849, 0.4974, 0.9395], ["O", 0.1767, 0.2824, 0.5763], ["O", 0.9587, 0.2787, 0.141], ["Mg", 0.0562, 0.863, 0.5477], ["O", 0.4943, 0.0817, 0.3238], ["O", 0.0454, 0.4709, 0.6703], ["Hf", 0.4782, 0.2809, 0.77], ["O", 0.4036, 0.9696, 0.5753], ["Mg", 0.599, 0.9839, 0.9115], ["Mg", 0.6953, 0.7316, 0.0355], ["O", 0.2783, 0.148, 0.7648], ["O", 0.6832, 0.3465, 0.0212], ["O", 0.4591, 0.2607, 0.1699], ["O", 0.0213, 0.2455, 0.4121], ["Mg", 0.2982, 0.7525, 0.3695], ["O", 0.5173, 0.5726, 0.095], ["Mg", 0.5539, 0.2149, 0.0254], ["O", 0.8454, 0.619, 0.4385], ["Mg", 0.6861, 0.4027, 0.6458], ["O", 0.4659, 0.7247, 0.6707], ["Mg", 0.8947, 0.277, 0.3041], ["Mg", 0.973, 0.5769, 0.3109], ["O", 0.0964, 0.5155, 0.4286], ["O", 0.6579, 0.2449, 0.7177], ["O", 0.0064, 0.8945, 0.8089], ["O", 0.5018, 0.1303, 0.8733], ["Mg", 0.5091, 0.7034, 0.239], ["Mg", 0.4048, 0.5581, 0.716], ["O", 0.3627, 0.6151, 0.2724], ["O", 0.8761, 0.1345, 0.5841], ["O", 0.5901, 0.4105, 0.284], ["O", 0.3587, 0.0358, 0.0997], ["O", 0.9319, 0.3908, 0.9475], ["Hf", 0.0233, 0.8697, 0.2308], ["Mg", 0.1037, 0.0855, 0.4173], ["O", 0.028, 0.2265, 0.7489], ["O", 0.2295, 0.6872, 0.7521], ["O", 0.0385, 0.5428, 0.1417], ["O", 0.6925, 0.9328, 0.3188], ["O", 0.1145, 0.018, 0.2598], ["O", 0.2675, 0.7327, 0.0199], ["O", 0.8222, 0.8138, 0.9587], ["Mg", 0.9391, 0.2212, 0.8946], ["Mg", 0.1814, 0.3492, 0.4106], ["O", 0.6096, 0.6869, 0.887], ["Hf", 0.1055, 0.3838, 0.0783], ["Mg", 0.3498, 0.0365, 0.9037], ["Hf", 0.3007, 0.1355, 0.5797], ["O", 0.3432, 0.3697, 0.3499], ["O", 0.4696, 0.3559, 0.9497], ["O", 0.658, 0.0556, 0.5371], ["O", 0.2239, 0.7756, 0.5296], ["O", 0.1392, 0.0178, 0.5837], ["O", 0.9302, 0.9067, 0.4123], ["Hf", 0.7023, 0.5065, 0.3842], ["Mg", 0.7494, 0.0443, 0.1905], ["Hf", 0.7405, 0.093, 0.6928], ["Mg", 0.0234, 0.4892, 0.8401], ["O", 0.7814, 0.6549, 0.7059], ["O", 0.2695, 0.4663, 0.1032], ["O", 0.7585, 0.1758, 0.3084], ["Mg", 0.9104, 0.7484, 0.7775], ["O", 0.779, 0.5777, 0.0397], ["O", 0.8887, 0.7407, 0.2291], ["O", 0.1443, 0.7484, 0.2806], ["O", 0.2648, 0.1435, 0.4016], ["O", 0.5481, 0.8077, 0.1002], ["O", 0.5706, 0.4555, 0.7629], ["Hf", 0.5411, 0.9491, 0.4484], ["Hf", 0.9841, 0.2903, 0.5879], ["Hf", 0.4417, 0.7382, 0.9706], ["Mg", 0.5067, 0.9621, 0.1773], ["O", 0.2353, 0.9182, 0.8137], ["O", 0.84, 0.442, 0.2747], ["O", 0.0522, 0.0931, 0.955], ["O", 0.1557, 0.3926, 0.9094], ["O", 0.3378, 0.3964, 0.7597], ["O", 0.4468, 0.8425, 0.3359], ["Hf", 0.9183, 0.9631, 0.9578], ["Hf", 0.3222, 0.8319, 0.6733], ["O", 0.0467, 0.8326, 0.0499], ["O", 0.9073, 0.0063, 0.1372], ["Hf", 0.1561, 0.5951, 0.5791], ["Mg", 0.0562, 0.1223, 0.1295], ["Mg", 0.8016, 0.0563, 0.4366], ["Mg", 0.427, 0.4098, 0.4997], ["Mg", 0.897, 0.5721, 0.5965], ["Mg", 0.9329, 0.6808, 0.0501], ["O", 0.66, 0.809, 0.5251], ["O", 0.1884, 0.2428, 0.1599]]}, "run_times": ["r²SCAN and HSE06 on the channel's crystal in our DFT code (4 atoms): 11 s on 16 vCPUs (Intel Xeon).", "melt, quench and vibrations of the glass with PET-MAD, 6 runs (113 atoms): 3,678 to 3,972 s each on 4 vCPUs (AMD EPYC).", "r²SCAN relaxation of the glass in our DFT code, 6 runs (113 atoms): 161 to 482 s each on 16 vCPUs (AMD EPYC, Intel Xeon).", "levels of the glass in our DFT code, once with HSE06 and twice with dielectric-dependent PBE0, 6 runs (113 atoms): 420 to 601 s each on 16 vCPUs (AMD EPYC).", "melt and quench of the insulator on the channel with PET-MAD, 10 runs (297 atoms): 685 to 2,329 s each on 16 vCPUs (AMD EPYC, Intel Xeon).", "r²SCAN relaxation of the stack in our DFT code, 10 runs (387 atoms): 509 to 1,130 s each on 16 vCPUs (Intel Xeon)."]}